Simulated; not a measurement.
{"formula": "K3FeO2", "space_group": "P4_12_12", "property": "lattice thermal conductivity", "of": {"temperature_K": 600}, "method": {"name": "the phonons' Boltzmann equation with three-phonon, four-phonon and isotope scattering but none by spins, and wave-like tunnelling between branches, on forces from r²SCAN", "program": "The DFT code, phono3py 4.13 and FourPhonon 1.3, with our own scripts for the force constants", "known_error": "In our tests near 300 K, some in PBEsol, crystals that were too anharmonic for this method or had imaginary modes came out at 0.3 to 4 times the measured value."}, "notes": ["The forces are those of the antiferromagnetic state that was calculated, at 0 K. Heat that the spins carry is left out, and so is their scattering of phonons. That scattering would lower the lattice's part, above all where the spins are disordered. In our test at 300 K, MnF₂, MnO and MnTe, and NiO and Fe₂O₃ with a U, came out at 0.7 to 1.4 times their measured conductivities, but Cr₂O₃ at 3.4 times.", "An element's sites are numbered in the order in which the structure lists them.", "Wavevectors q are in the reciprocal axes of the conventional cell.", "The remaining notes are on the crystal's structure and ground state.", "A real form can lie above another if it is made at high pressure or temperature. DFT can also misrank two forms, as r²SCAN puts rutile above anatase, and hcp Co above bcc.", "r²SCAN can choose the wrong magnetic order, or give one to a crystal that really has none.", "r²SCAN puts the magnetic metals Cr, Fe and Co too low in energy beside many of their compounds, so this crystal's energy above the hull may be too high."], "caution": "Some of these results are doubtful; see the notes after them.", "values": {"conductivity_W_per_m_K": null}, "structure": {"cell": {"a": 6.087, "c": 14.367}, "sites": [["K", "4a", 0.0112, 0.0112, 0], ["K", "8b", 0.0041, 0.4962, 0.625], ["Fe", "4a", 0.5002, 0.5002, 0], ["O", "8b", 0.2053, 0.2064, 0.2477]], "relaxed_in": "r²SCAN", "starting_structure": "a measured one from the Crystallography Open Database"}, "ground_state": {"method": "r²SCAN", "program": "dft", "energy_above_hull_meV_per_atom": 36, "magnetic_order": "antiferromagnetic"}, "notes_on_the_results": {"notes": ["The conductivity isn't settled, since in displacements as large as thermal motion's at 600 K the cubic forces are 37.3% of the harmonic ones, and we trust force constants of the lattice at rest only up to 30%. The fitted force constants give no imaginary phonon.", "Its phonons' widths are on average 47.3% of their frequencies, counting none as over 100%, where we trust this perturbation theory only up to 8%. Without four-phonon scattering, whose calculated rates are unsure once they are so high, the mean width would be 20.5%. The solution itself came to 0.41 W/(m K), as a mean over directions. That and the figures below may be far off, and count as no values. In our tests, crystals that were too anharmonic mostly came out at 0.4 to 0.9 times their measured conductivities, but CuI at 4 times. The force constants were fitted to the forces in 58 randomly displaced supercells, with Born charges found by perturbation theory with PBEsol+U, on the crystal as relaxed in that, with a U of 3.5 eV on Fe.", "By direction, the solution came to 0.48 W/(m K) in the plane of a and b, and 0.27 along c.", "The heat capacity is 1.81 MJ/(m³ K). In displacements as large as classical thermal motion's, the cubic forces are 37% of the harmonic ones. The strongest bonds set that figure, which says little of a loosely held atom. Over all the modes, most of which carry little heat, the phonons' widths are on average 47.3% of their frequencies, and would be 20.5% without four-phonon scattering. Four-phonon collisions make 45% of the scattering of those that carry the heat.", "Half of the heat is carried by phonons below 75 cm⁻¹, and nine tenths below 157, in a spectrum that reaches 745 and whose widest gap runs from 239 to 672. Half is carried by free paths of over 0.29 nm, in modes that hold 5.7% of the heat capacity. Half is carried by phonons that are faster than 1.6 km/s, and half by those that live longer than 0.18 ps. These medians follow whichever modes still carry the heat, so more scattering can raise them.", "By frequency, in steps of 25 cm⁻¹ from zero, the shares of the heat are 10, 21, 19, 15, 16, 8, 4, 1 and 2%, with 4% above 225. By branch, counted from the lowest at each wavevector, the first 6 carry 2, 2, 5, 9, 7 and 3%, and the other 66 together 71%.", "These are the 8 modes with the largest shares of the heat on this mesh of 243 wavevectors, each with its number of equivalent wavevectors, its frequency, speed and lifetime, and their joint share: branch 4 at q = (1/9, 1/9, 0), ×4, 20 cm⁻¹, 2.3 km/s, 3.1 ps, 3.8%; branch 5 at q = (1/9, 0, 0), ×4, 30 cm⁻¹, 4.6 km/s, 0.51 ps, 3.0%; branch 4 at q = (2/9, 1/9, 1/3), ×16, 34 cm⁻¹, 2.0 km/s, 0.56 ps, 1.9%; branch 9 at q = (1/3, 2/9, 1/3), ×16, 60 cm⁻¹, 2.5 km/s, 0.28 ps, 1.3%; branch 11 at q = (2/9, 1/9, 1/3), ×16, 72 cm⁻¹, 2.5 km/s, 0.23 ps, 1.1%; branch 4 at q = (1/9, 0, 0), ×4, 20 cm⁻¹, 2.6 km/s, 0.62 ps, 1.1%; branch 9 at q = (1/3, 1/9, 1/3), ×16, 65 cm⁻¹, 2.5 km/s, 0.24 ps, 1.1%; branch 5 at q = (0, 0, 1/3), ×2, 28 cm⁻¹, 3.5 km/s, 0.40 ps, 1.0%. The modes nearest Γ also stand for the longer waves that the mesh misses, so their shares, and those of the lowest frequencies, depend on the mesh. The four-phonon rates are sampled at random, so the lifetime and share of a mode that is scattered mostly that way can be far off.", "It would be 45% higher without four-phonon scattering, the same with one isotope of each element, and the same by relaxation times, which treat every collision as resisting the flow. Tunnelling between modes gives 80% of it, or 0.33 W/(m K), which is left out of the shares of the heat above. In grains of 100 nm, whose walls scatter every phonon, it is 0.41 W/(m K), or 100% as much. That includes 0.33 W/(m K) of tunnelling, which was calculated again with the walls' scattering added to the modes' widths. Of the heat in those grains, tunnelling aside, half is carried below 76 cm⁻¹ and nine tenths below 157, and the lowest three branches carry 9%. With tunnelling, the conductivity within such a grain is 0.48 W/(m K) along a, 0.48 along b and 0.27 along c. Tunnelling isn't calculated again for the mean values without four-phonon scattering and with one isotope of each element, but is held at 0.33 W/(m K).", "By the fitted force constants, the lowest optical mode at Γ is 6 cm⁻¹, moving the atoms mostly perpendicular to c, with 93% of its kinetic energy on K (74% on K1 and 19% on K2); and the lowest mode of the waves that double the cell, at Z, is 13 cm⁻¹, moving the atoms mostly perpendicular to c, with 84% of its kinetic energy on K (57% on K1 and 28% on K2). Under 40 cm⁻¹ the fit can be off by tens of cm⁻¹, and can hide a weak instability. A mode can be low because its atoms are heavy, so these shares needn't show which atom is held most loosely.", "At 600 K its phonons are strongly damped. Heat then also shifts their frequencies, which is left out, and can change the value by a third or more.", "In its harmonic spectrum, by frozen waves, a mode at Γ or on the zone's boundary is too soft, beside the calculation's noise, to be sure of its frequency or that it's real.", "The remaining notes are on the crystal's structure and ground state.", "Another structure of this formula, one built by analogy with a form of K₃CoO₂, in space group Pnma, lies 11 meV per atom below the crystal.", "Without a U, the gap in r²SCAN of a compound with moments on an open d shell can be several times too narrow."]}, "run_times": {"this_property": ["Drawing of randomly displaced supercells: 2 s on 4 vCPUs (AMD EPYC).", "r²SCAN single point, 62 runs (spin-polarised): from 39 s (72 atoms, 3 k-points) to 5.0 min (120 atoms, 8 k-points) on 16 vCPUs (AMD EPYC), summing to 2.1 h.", "PBEsol+U single point, 5 runs (spin-polarised): from 22 s (12 atoms, 150 k-points) to 27 s (24 atoms, 18 k-points, light settings) on 4 vCPUs (AMD EPYC), summing to 2.0 min.", "PBEsol+U search for the lowest filling of the orbitals, 2 runs (24 atoms, 9 k-points, spin-polarised, light settings): 19 to 26 s each on 4 vCPUs (AMD EPYC).", "PBEsol+U relaxation, 2 runs (24 atoms, spin-polarised): 31 s (72 k-points, 2 steps) and 38 s (16 k-points, 9 steps) on 16 vCPUs (AMD EPYC).", "PBEsol+U single point with band energies, 2 runs (12 atoms, 150 k-points, spin-polarised): 12 s (bands at 61 k-points) and 15 s (bands at 72 k-points) on 16 vCPUs (AMD EPYC).", "PBEsol+U single point with band energies (12 atoms, 150 k-points, bands at 27 k-points, spin-polarised): 27 s on 4 vCPUs (AMD EPYC).", "PBEsol+U DFPT permittivity and Born charges with their ground state (12 atoms, 64 k-points, further k-points of its own for the field's response, spin-polarised): 76 s on 16 vCPUs (AMD EPYC).", "phono3py and FourPhonon, phonon Boltzmann transport with three-phonon scattering and randomly sampled four-phonon processes, after a fit of force constants to given forces (24 atoms, 243 three-phonon q-points): 3.5 min on 16 vCPUs (Intel Xeon).", "Together these used 35 vCPU-hours."]}}